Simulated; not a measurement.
{"formula": "GaAlO3", "space_group": "Pna2_1", "property": "lattice thermal conductivity", "of": {"temperature_K": 300}, "method": {"name": "the phonons' Boltzmann equation with three-phonon, four-phonon and isotope scattering, and wave-like tunnelling between branches, on forces from r²SCAN", "program": "The DFT code, phono3py 4.13 and FourPhonon 1.3, with our own scripts for the force constants", "known_error": "In our test of r²SCAN near 300 K on 44 crystals that are bonded in three dimensions, it lay typically 13% above single crystals' measured values and 50% above polycrystals', and one in ten was off by a factor of 2."}, "notes": ["Ga and Al are ordered here on sites with like surroundings, over which a real sample may mix them at random. The conductivity is the ordered model's. Scattering by disorder is left out, so the disordered alloy's may be several times lower, above all where it mixes unlike masses.", "The conductivity is a mean over directions, for the perfect lattice as it is at 0 K, whether or not that survives to this temperature.", "The force constants were fitted to the forces in 70 randomly displaced supercells, with Born charges found by perturbation theory with r²SCAN.", "The strongest bonds set the cubic forces' share, which says little of a loosely held atom.", "The carriers' medians are weighted by the heat that each mode carries, and that of the free path needn't be the product of the other two. These medians follow whichever modes still carry the heat, so more scattering can raise them.", "Branches are counted from the lowest at each wavevector.", "The phonons' mesh has 105 wavevectors, and a listed mode's share of the heat is that of all its equivalent wavevectors together. The modes nearest Γ also stand for the longer waves that the mesh misses, so their shares, and those of the lowest frequencies, depend on the mesh.", "Tunnelling between branches is in the conductivity, and is left out of the shares of the heat and of the medians.", "The grains' walls are taken to scatter every phonon. The values by axis within one grain have the bulk crystal's tunnelling.", "An element's sites are numbered in the order in which the structure lists them.", "Wavevectors q are in the reciprocal axes of the conventional cell.", "The remaining notes are on the crystal's structure and ground state.", "The gap in r²SCAN is typically 20 to 30% too narrow, by our tests."], "values": {"conductivity_W_per_m_K": 4.4, "conductivity_by_axis_W_per_m_K": {"a": 4.8, "b": 4.0, "c": 4.3}, "isotopically_pure_conductivity_W_per_m_K": 4.4, "conductivity_in_100_nm_grains_W_per_m_K": 3.4, "conductivity_by_axis_within_one_100_nm_grain_W_per_m_K": {"a": 3.8, "b": 3.0, "c": 3.2}, "frequency_below_which_heat_is_carried_in_100_nm_grains_cm-1": {"50%": 87, "90%": 300}, "percent_of_heat_by_the_lowest_three_branches_in_100_nm_grains": 61, "lattice_thermal_diffusivity_mm2_per_s": 1.5, "isochoric_heat_capacity_MJ_per_m3_K": 2.97, "heat_carriers": {"median_free_path_nm": 30, "median_speed_km_per_s": 3.9, "median_lifetime_ps": 7.2, "percent_of_heat_capacity_that_carries_half_the_heat": 0.57}, "frequency_below_which_heat_is_carried_cm-1": {"50%": 75, "90%": 236}, "percent_of_heat_by_frequency_cm-1": {"0 to 50": 18, "50 to 100": 53, "100 to 150": 12, "150 to 200": 4, "200 to 250": 3, "250 to 300": 2, "300 to 350": 2, "350 to 400": 1, "over 400": 5}, "percent_of_heat_by_branch": {"1": 24, "2": 30, "3": 13, "4": 3, "5": 12, "6": 1, "7 to 120": 18}, "modes_that_carry_the_most_heat": [{"branch": 5, "at": "q = (0, 0, 1/3)", "equivalent_wavevectors": 2, "frequency_cm-1": 98, "speed_km_per_s": 6.7, "lifetime_ps": 9.1, "percent_of_heat": 5.5}, {"branch": 2, "at": "q = (0, 1/5, 1/3)", "equivalent_wavevectors": 4, "frequency_cm-1": 63, "speed_km_per_s": 4.0, "lifetime_ps": 15, "percent_of_heat": 5.0}, {"branch": 3, "at": "q = (0, 1/5, 0)", "equivalent_wavevectors": 2, "frequency_cm-1": 62, "speed_km_per_s": 7.6, "lifetime_ps": 11, "percent_of_heat": 4.8}, {"branch": 2, "at": "q = (0, 1/5, 0)", "equivalent_wavevectors": 2, "frequency_cm-1": 37, "speed_km_per_s": 4.7, "lifetime_ps": 24, "percent_of_heat": 3.8}, {"branch": 2, "at": "q = (1/7, 0, 0)", "equivalent_wavevectors": 2, "frequency_cm-1": 46, "speed_km_per_s": 4.6, "lifetime_ps": 18, "percent_of_heat": 3.8}, {"branch": 2, "at": "q = (1/7, 1/5, 1/3)", "equivalent_wavevectors": 8, "frequency_cm-1": 75, "speed_km_per_s": 3.4, "lifetime_ps": 8.8, "percent_of_heat": 3.5}, {"branch": 3, "at": "q = (1/7, 0, 0)", "equivalent_wavevectors": 2, "frequency_cm-1": 78, "speed_km_per_s": 7.3, "lifetime_ps": 6.6, "percent_of_heat": 3.5}, {"branch": 2, "at": "q = (1/7, 0, 1/3)", "equivalent_wavevectors": 4, "frequency_cm-1": 69, "speed_km_per_s": 4.1, "lifetime_ps": 9.6, "percent_of_heat": 3.1}], "heat_capacity_weighted_anharmonic_linewidth_percent_of_frequency": 1.7, "cubic_forces_at_classical_thermal_displacements_percent_of_harmonic": 13, "four_phonon_percent_of_heat_carrying_phonons_scattering": 10, "tunnelling_percent_of_conductivity": 17}, "structure": {"cell": {"a": 4.931, "b": 8.504, "c": 9.164}, "sites": [["Ga", "4a", 0.1726, 0.032, 0], ["Ga", "4a", 0.19, 0.3516, 0.2147], ["Al", "4a", 0.171, 0.3457, 0.7979], ["Al", "4a", 0.1863, 0.6634, 0.9933], ["O", "4a", 0.0064, 0.173, 0.8577], ["O", "4a", 0.009, 0.4894, 0.3686], ["O", "4a", 0.0236, 0.824, 0.8801], ["O", "4a", 0.1439, 0.3354, 0.604], ["O", "4a", 0.1572, 0.6706, 0.629], ["O", "4a", 0.1568, 0.0072, 0.5977]], "relaxed_in": "r²SCAN", "starting_structure": "a calculated one from the Materials Project"}, "ground_state": {"method": "r²SCAN", "program": "dft", "energy_above_hull_meV_per_atom": 27, "magnetic_order": "none"}, "notes_on_the_results": {"notes": ["The conductivity would be 10% higher without four-phonon scattering, and unchanged in the relaxation-time approximation.", "Our own correction for the longest sound waves, which phono3py's mesh samples poorly, gives 19% of the conductivity.", "Tunnelling isn't calculated again for the mean values without four-phonon scattering, with one isotope of each element and in grains, but is held at 0.75 W/(m K).", "By the fitted force constants, the lowest optical mode at Γ is 96 cm⁻¹, moving the atoms mostly along a, with 67% of its kinetic energy on Ga (35% on Ga2 and 33% on Ga1) and 23% on O; and the lowest mode of the waves that double the cell, at q = (0, 0, 1/2), is 63 cm⁻¹, moving the atoms mostly along a, with 55% of its kinetic energy on Ga (27% on Ga2 and 27% on Ga1), 30% on O and 16% on Al.", "A separate calculation of its harmonic spectrum, by frozen waves, found no imaginary mode at its own wavevectors."]}, "run_times": {"this_property": ["Drawing of randomly displaced supercells: 6 s on 4 vCPUs (Intel Xeon).", "r²SCAN single point, 74 runs: from 10 s (120 atoms, 3 k-points) to 69 s (200 atoms, 6 k-points) on 16 vCPUs, summing to 34 min.", "r²SCAN DFPT permittivity and Born charges with their ground state (40 atoms, 24 k-points, further k-points of its own for the field's response): 4.6 min on 4 vCPUs (AMD EPYC 7R43).", "phono3py and FourPhonon, phonon Boltzmann transport with three-phonon scattering and randomly sampled four-phonon processes, after a fit of force constants to given forces (40 atoms, 105 three-phonon q-points): 14 min on 16 vCPUs (Intel Xeon).", "Together these used 13 vCPU-hours."]}}